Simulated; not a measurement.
{"formula": "ScSI", "space_group": "Pmmn", "property": "relaxed structure and ground state", "method": {"name": "PBE", "program": "VASP 6.6.1", "in_general": "The crystal is relaxed with density functional theory in VASP, a plane-wave PAW code, using PBE, a GGA functional, with spin. DFT starts from a learned potential's guess (PET-MAD or PET-OMat) where that lies near the starting structure, and from the starting structure too where the guess goes far. A few collinear magnetic orders are tried wherever a moment survives, and the relaxation keeps the starting symmetry unless such an order lowers it. All this is at 0 K, for perfectly ordered crystals, without zero-point energy, spin–orbit coupling, a Hubbard U or long-range dispersion forces. VASP gives the energies, forces and stresses, and our own optimiser moves the atoms and the cell, with the stress corrected for the finite cutoff.", "caveats": ["Spin–orbit coupling, which is left out, may narrow this gap. In our tests on 207 iodides, pooled over methods from PBE and r²SCAN to hybrids and G₀W₀, it took 0.2 eV off the gap in the median, and up to 0.5."]}, "structure": {"origin_choice": 2, "cell": {"a": 3.924, "b": 5.099, "c": 10.075}, "sites": [["Sc", "2a", 0.25, 0.25, 0.1005], ["S", "2b", 0.25, 0.75, 0.0665], ["I", "2b", 0.25, 0.75, 0.6878]], "relaxed_in": "PBE", "starting_structure": "a calculated one, made by putting other elements into a structure from the Materials Project or the Crystallography Open Database and relaxing it with the learned potential PET-OMat", "before_relaxation": {"space_group": "Pmmn", "origin_choice": 2, "cell": {"a": 3.927, "b": 5.105, "c": 10.147}, "sites": [["Sc", "2a", 0.25, 0.25, 0.0992], ["S", "2b", 0.25, 0.75, 0.0671], ["I", "2b", 0.25, 0.75, 0.6909]]}}, "values": {"volume_Å3_per_atom": 33.6, "density_g_per_cm3": 3.36, "formation_energy_eV_per_atom": -1.657, "band_gap_eV": 1.78, "least_direct_gap_eV": 1.78, "magnetic_order": "none"}, "notes_on_the_results": {"notes": ["Relaxed ScSI: space group Pmmn, 6 atoms in the primitive cell, 33.60 Å³ per atom, 3.36 g/cm³", "Neighbours: Sc has 4 S (2 at 2.57 and 2 at 2.58 Å) and 2 I at 2.90 Å [ScS₄I₂ octahedron, angles 85 to 99°]. S has 4 Sc (2 at 2.57 and 2 at 2.58 Å). I has 2 Sc at 2.90 Å (85° apart). The shortest Sc–Sc distance is 3.80 Å.", "The strongest bonds, judged by their lengths, form layers, and the shortest contact between those is I–I at 4.97 Å.", "DFT ends in this structure both from the starting structure and from a learned potential's guess.", "Formation energy: −1.657 eV per atom, from hcp Sc (space group P6_3/mmc), orthorhombic S₈ (space group Fddd) and solid I₂ (space group Cmce).", "Magnetism: no moments survive from a start with parallel spins.", "Band gap (PBE): 1.78 eV, direct, at Γ. Spin–orbit coupling, which is left out, may narrow this gap. In our tests on 207 iodides, pooled over methods from PBE and r²SCAN to hybrids and G₀W₀, it took 0.2 eV off the gap in the median, and up to 0.5."]}, "run_times": {"this_calculation": ["VASP, PBE single point, 2 runs (6 atoms, 24 k-points, spin-polarised, light settings): 23 to 26 s each on 16 vCPUs (Intel Xeon).", "The learned potential PET-OMat, finite-difference Hessian to precondition DFT's relaxation, 3 runs (6 atoms): 10 to 11 s each on 4 vCPUs (AMD EPYC), summing to 31 s.", "VASP, PBE relaxation, 3 runs (6 atoms): from 41 s (18 k-points, 3 steps) to 2.2 min (96 k-points, 5 steps) on 16 vCPUs, summing to 3.8 min.", "VASP, PBE single point with band energies (6 atoms, 48 k-points, bands at 100 k-points): 63 s on 16 vCPUs (Intel Xeon).", "Together these used 92 vCPU-minutes."]}}